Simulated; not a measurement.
{"formula": "CrMn2SnN", "space_group": "P4/mmm", "property": "optical response and colour of a metal", "method": {"name": "r²SCAN", "program": "dft", "known_error": "In our tests on 21 metals, its reflectance near 633 nm missed the measured one by 4 percentage points in the median, but by 19 to 28 in copper, TiN and AuAl₂, and in an earlier test by 38 in VN."}, "notes": ["The spectrum is that of independent particles, without local fields or spin–orbit coupling. The free electrons' damping isn't calculated, but taken as 0.1 eV. The transitions between bands are smeared by 0.1 eV, and their lifetimes, which would smooth peaks and dips, are left out.", "A reflectance is a flat surface's at normal incidence, and the colour is that of its mirror reflection in daylight. They and ε are means over polarisations. The film is free-standing and has that mean ε, and the sunlight is AM1.5G. The sphere is far smaller than the wavelength, and a value for a range is a mean over photon energy.", "These are the figures of the magnetic order that is given, and can change much with that order. The plasma energy and colour can be far off if the moments are false. Its magnetic order, with its orbitals, has less symmetry than the structure, and so adds to any difference between polarisations. Domains, or warmth, would average that part out.", "The lowest plasmon is taken as the first energy at which ε₁ rises through zero with an ε₂ under 2, or under 5 if that zero is sharp. The strongest peak of energy loss can lie far higher. Over 8 eV ε₁ often grazes zero, so the plasmon can be many eV wide, and another zero could have counted. Its energy hasn't been tested against measurement.", "The remaining notes are on the crystal's structure and ground state.", "r²SCAN can give a metal moments that are too large, or that the real one lacks, and can choose the wrong order.", "r²SCAN's large moments on Mn made several metals' volumes over 5% too large in our tests."], "caution": "The crystal's structure or ground state is in some doubt; see the notes after the results.", "values": {"unscreened_plasma_energy_of_free_electrons_eV": 3.17, "least_unscreened_plasma_energy_over_polarisations_eV": 1.69, "polarisation_of_plasmon_and_onset": "across c", "lowest_plasmon_eV": 14.81, "interband_onset_eV": null, "reflectance_percent": {"450 nm": 47, "550 nm": 52, "633 nm": 54, "650 nm": 54}, "permittivity_at_633_nm": {"ε1": 0.4, "ε2": 21}, "interband_ε2": {"0.5 eV": 52, "0.75 eV": 47, "1 eV": 36, "1.25 eV": 22, "1.5 eV": 26, "2 eV": 21, "3 eV": 12, "5 eV": 7.6}, "colour_CIELAB": {"L*": 77, "a*": 0, "b*": 5, "C*": 5}, "sunlight_absorbed_by_an_opaque_piece_percent": 45, "daylight_through_a_10_nm_film_percent": 25, "width_of_hyperbolic_range_eV": 0.03, "absorption_of_a_small_sphere_in_water_um2_per_um3": {"400 to 700 nm": 17, "700 to 1350 nm": 5.3}, "mean_interband_ε2_from_800_to_2500_nm": 36}, "structure": {"cell": {"a": 4.098, "c": 4.136}, "sites": [["Cr", "1a", 0, 0, 0], ["Mn", "2e", 0, 0.5, 0.5], ["Sn", "1c", 0.5, 0.5, 0], ["N", "1b", 0, 0, 0.5]], "relaxed_in": "r²SCAN", "starting_structure": "a calculated one from the Alexandria database"}, "ground_state": {"method": "r²SCAN", "program": "dft", "energy_above_hull_meV_per_atom": 52, "magnetic_order": "antiferromagnetic"}, "notes_on_the_results": {"notes": ["The free electrons' plasma energy is 3.17 eV (3.7 across c and 1.7 along c). The plasmon is given for light polarised across c, where the crystal conducts best. That polarisation's ε₁ first rises through zero at 0.59 eV, but with an ε₂ of 50 that is too damped to count as a plasmon. The lowest zero that is sharp, or has little loss, is the plasmon at 14.81 eV.", "Up to 8 eV, the mean ε₂ of the transitions between bands has a local peak of 52 at 0.6 eV. For light polarised across c, the ε₂ of the transitions between bands is already over 1 at 0.3 eV, the lowest energy that is looked at, so no onset is given. A clear window, in which it stays under 1 just above the plasmon, is looked for only where the plasmon lies under 5 eV.", "At 633 nm, by axis, ε is −0.29 + 22i across c and 1.8 + 20i along c. Depending on the polarisation, it reflects 55% across c and 53% along c, a contrast of 3 points by the unrounded values.", "The absorption of a small sphere of it in water has no strong, clear peak between 0.5 and 5 eV, but rises to 58 μm² per μm³ by 5 eV. The sphere's plasmon needs ε₁ near −3.5 and a small ε₂.", "From 5.00 eV to 6.21 eV, ε₁ is negative for one polarisation and positive for another, and that is the widest of several such stretches. But to count as hyperbolic it has to be larger in size than ε₂ in both, and no such range is 0.05 eV wide. Within that stretch it comes nearest at 6.08 eV, where ε is −0.86 + 6.6i across c and 0.70 + 7.7i along c.", "The remaining notes are on the crystal's structure and ground state.", "In its magnetic order, a distortion shifts atoms by up to 0.07 Å, which is averaged out in the structure that is given."]}, "run_times": {"this_property": ["r²SCAN single point with independent-particle optics (10 atoms, 576 k-points, 139 bands, k·p interpolation between the k-points, spin-polarised): 3.8 min on 4 vCPUs (Intel Xeon)."]}}